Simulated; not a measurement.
{"formula": "HTeSe2", "space_group": "C2/m", "property": "optical response and colour of a metal", "method": {"name": "r²SCAN+rVV10", "program": "dft", "known_error": "In our tests on 21 metals, its reflectance near 633 nm missed the measured one by 4 percentage points in the median, but by 19 to 28 in copper, TiN and AuAl₂, and in an earlier test by 38 in VN."}, "notes": ["The spectrum is that of independent particles, without local fields or spin–orbit coupling. The free electrons' damping isn't calculated, but taken as 0.1 eV. The transitions between bands are smeared by 0.1 eV, and their lifetimes, which would smooth peaks and dips, are left out.", "Local fields would change ε most for light polarised perpendicular to its layers.", "The lowest plasmon is taken as the first energy at which ε₁ rises through zero with an ε₂ under 2, or under 5 if that zero is sharp. The strongest peak of energy loss can lie far higher."], "values": {"unscreened_plasma_energy_of_free_electrons_eV": 6.2, "least_unscreened_plasma_energy_over_polarisations_eV": 0.69, "polarisation_of_plasmon_and_onset": "in the direction in which the crystal conducts best", "lowest_plasmon_eV": 4.78, "interband_onset_eV": null, "width_of_clear_window_above_plasmon_eV": 0.0, "reflectance_percent": {"450 nm": 66, "550 nm": 66, "633 nm": 65, "650 nm": 64}, "permittivity_at_633_nm": {"ε1": -5.6, "ε2": 6.1}, "interband_ε2": {"0.5 eV": 20, "0.75 eV": 13, "1 eV": 6.0, "1.25 eV": 4.4, "1.5 eV": 5.6, "2 eV": 5.2, "3 eV": 8.7, "5 eV": 2.4}, "plasmonic_quality_−ε1/ε2_at_633_nm": 0.92, "colour_CIELAB": {"L*": 85, "a*": -1, "b*": 1, "C*": 1}, "sunlight_absorbed_by_an_opaque_piece_percent": 31, "daylight_through_a_10_nm_film_percent": 37, "width_of_hyperbolic_range_eV": 2.29, "absorption_of_a_small_sphere_in_water_um2_per_um3": {"400 to 700 nm": 24, "700 to 1350 nm": 2.1}, "mean_interband_ε2_from_800_to_2500_nm": 8.8}, "structure": {"cell": {"a": 12.696, "b": 5.86, "c": 5.808, "beta": 115.77}, "sites": [["H", "4i", 0.1247, 0, 0.1336], ["Te", "4i", 0.3925, 0, 0.6478], ["Se", "4i", 0.1198, 0, 0.3827], ["Se", "4i", 0.3815, 0, 0.1428]], "relaxed_in": "r²SCAN+rVV10", "starting_structure": "a calculated one from the Alexandria database"}, "ground_state": {"method": "r²SCAN+rVV10", "program": "dft", "energy_above_hull_meV_per_atom": 50, "magnetic_order": "none"}, "notes_on_the_results": {"notes": ["A reflectance is a flat surface's at normal incidence, and the colour is that of its mirror reflection in daylight. They and ε are means over polarisations. The film is free-standing, and the sunlight is AM1.5G. The sphere is far smaller than the wavelength, and a value for a range is a mean over photon energy.", "The crystal is so anisotropic that the film is calculated from the whole tensor of ε, and not from its mean. The film's value is the daylight that passes through flat grains which are much wider than the wavelength, averaged over all their orientations, for unpolarised light that falls face on. A single crystal 10 nm thick would pass 25 to 48%, depending on its orientation. A film whose grains are far smaller than its thickness would pass 37%, by Bruggeman's effective medium. We haven't tested either model of the grains against a measured film, and grains of a size between them can give a value outside both.", "The free electrons' plasma energy is 6.20 eV (8.0 along c, 7.1 along b and 0.7 perpendicular to the bc plane). The plasmon is given for light polarised in the direction in which the crystal conducts best. With the transitions between bands, the lowest plasmon lies at 4.78 eV, where that polarisation's ε₁ rises through zero and ε₂, with the free electrons' part, is 1.4.", "Up to 8 eV, the mean ε₂ of the transitions between bands has local peaks of 7.4 at 1.7 eV and 9.7 at 2.7 eV. For light polarised in the direction in which the crystal conducts best, the ε₂ of the transitions between bands is already over 1 at 0.3 eV, the lowest energy that is looked at, so no onset is given. It is over 1 at the plasmon, so no clear window, in which it would stay under 1, opens there.", "At 633 nm, by axis, ε is −16 + 3.7i along c, −12 + 10i along b and 12 + 4.4i perpendicular to the bc plane. Depending on the polarisation, the reflectance runs from 32 to 90%, a contrast of 58 points.", "Between 0.5 and 5 eV, a small sphere of it in water absorbs with its most prominent peak at 3.48 eV, where its cross-section for each volume is 129 μm² per μm³ and ε is −2.9 + 1.7i for the polarisation that absorbs most. The sphere's plasmon needs ε₁ near −3.5 and a small ε₂.", "From 0.3 eV, the lowest energy that is looked at, to 2.59 eV the crystal is hyperbolic: ε₁ is negative for one polarisation and positive for another, and in both larger in size than ε₂. The loss matters least at 1.16 eV, where ε is −51 + 9.7i along c and 16 + 0.97i perpendicular to the bc plane. Its upper end is set by the positive ε₁, and just beyond it ε is 22 + 22i perpendicular to the bc plane. The next widest such range is from 5.20 to 5.66 eV."]}, "run_times": {"this_property": ["r²SCAN+rVV10 single point with independent-particle optics (8 atoms, 320 k-points, 160-point k-mesh for the optics, 107 bands, k·p interpolation between the k-points): 34 s on 16 vCPUs (Intel Xeon)."]}}